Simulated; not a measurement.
{"formula": "CuSbAsTe", "space_group": "R-3m", "property": "electric field gradients and quadrupole couplings", "method": {"name": "r²SCAN+rVV10", "program": "dft", "known_error": "In our tests on 74 crystals, 83 quadrupole couplings of various elements lay typically 10% from the measured ones, and within 25% four times in five, though small ones can be far off."}, "notes": ["The gradients are for atoms at rest. Vzz is the tensor's principal value of largest size. A coupling is the size of eQVzz/h, for the isotope's tabulated quadrupole moment Q (Stone, IAEA, INDC(NDS)-0833, 2021).", "Spin–orbit coupling is left out, which can move the gradients at and beside Sb and Te. In our tests it moved some heavy elements' by next to nothing, and Bi's in Bi₂Se₃ by over half."], "caution": "Some of these results are doubtful; see the notes after them.", "structure": {"cell": {"a": 3.923, "c": 46.64}, "sites": [["Cu", "6c", 0, 0, 0.1815], ["Sb", "6c", 0, 0, 0.3959], ["As", "6c", 0, 0, 0.3019], ["Te", "6c", 0, 0, 0.1262]], "relaxed_in": "r²SCAN+rVV10", "starting_structure": "a calculated one from the Alexandria database"}, "values": {"sites": {"Cu": {"Vzz_1e21_V_per_m2": 1.48, "asymmetry": 0.0, "Vzz_axis": "along c (towards a neighbouring Te)", "isotope": "63Cu", "quadrupole_coupling_size_MHz": 7.86, "highest_NQR_line_MHz": 3.93}, "Sb": {"Vzz_1e21_V_per_m2": -12.8, "asymmetry": 0.0, "isotope": "121Sb", "quadrupole_coupling_size_MHz": 168, "highest_NQR_line_MHz": 50.4}, "As": {"Vzz_1e21_V_per_m2": -2.71, "asymmetry": 0.0, "isotope": "75As", "quadrupole_coupling_size_MHz": 20.4, "highest_NQR_line_MHz": 10.2}, "Te": {"Vzz_1e21_V_per_m2": -6.15, "asymmetry": 0.0}}}, "ground_state": {"method": "r²SCAN+rVV10", "program": "dft", "energy_above_hull_meV_per_atom": 29, "magnetic_order": "none"}, "notes_on_the_results": {"notes": ["By Löwdin's projections, Cu's d orbitals hold 9.74 electrons, and dxy + dx²−y² − (dxz + dyz)/2 − dz² is +0.05, with z along the axis of Vzz. These counts move charge from anions to cations, so they compare only between sites with like neighbours, and to about 0.03 electron. A positive imbalance makes Vzz more positive, but uneven p orbitals, which aren't counted, often outweigh it.", "At Sb, As and Te, a coarser mesh of k-points may change the gradient by up to a quarter, or by 0.04 × 10²¹ V/m² where it is small."]}, "run_times": {"this_property": ["r²SCAN+rVV10 single point with electric field gradients, 2 runs (8 atoms): 13 s (1,024 k-points) and 23 s (2,312 k-points) on 16 vCPUs (AMD EPYC).", "r²SCAN+rVV10 single point (8 atoms, 578 k-points): 42 s on 4 vCPUs (AMD EPYC).", "Together these used 12 vCPU-minutes."]}}